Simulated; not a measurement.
{"formula": "BaPt2CuZn4", "space_group": "R-3m", "property": "relaxed structure and formation energy", "method": {"name": "r²SCAN", "program": "our DFT code", "known_error": "On alloys and other crystals with few anions or none in our tests, it missed measured formation enthalpies by 0.05 eV per atom and volumes by 1.5% on average. Its competing phases and elements may have used any of our builds. Put on one zero, their energies agreed within 0.13 meV per atom in nine of ten, but about one magnetic run in fifty ended in another state."}, "notes": ["A learned potential took the relaxation's first steps, and DFT finished it. No distortion of lower symmetry was looked for, except any that an order of spins or orbitals brings, so the crystal may be unstable against one.", "The values with spin–orbit coupling rest on a further run, with no atom moved. All the others leave it out. In our tests on six compounds, our DFT code and VASP differed by 0.01 eV per atom on average in the coupling's effect on the formation energy.", "The hull is built from a list of measured and predicted phases of these elements, in the same method. Most of those were relaxed by a learned potential and then loosely by DFT, which in a few left the potential's cell as it was.", "In our tests the cohesive energies of 22 transition metals missed by 0.4 eV per atom on average, and a compound carries its elements' errors in proportion.", "The states at the Fermi level are averaged over about 0.1 eV.", "A label such as Zn1 counts that element's sites, in the structure's order.", "The formation energy is relative to bcc Ba, fcc Pt, fcc Cu and hcp Zn.", "Our list of phases has no other structure of this formula, so none was compared."], "structure": {"cell": {"a": 4.282, "c": 27.987}, "sites": [["Ba", "3a", 0, 0, 0], ["Pt", "6c", 0, 0, 0.2277], ["Cu", "3b", 0, 0, 0.5], ["Zn", "6c", 0, 0, 0.1339], ["Zn", "6c", 0, 0, 0.4136]], "relaxed_in": "r²SCAN", "before_relaxation": {"source": "a calculated one from the Alexandria database", "space_group": "R-3m", "cell": {"a": 4.334, "c": 28.252}, "sites": [["Ba", "3a", 0, 0, 0], ["Pt", "6c", 0, 0, 0.2277], ["Cu", "3b", 0, 0, 0.5], ["Zn", "6c", 0, 0, 0.1337], ["Zn", "6c", 0, 0, 0.4124]]}}, "values": {"formation_energy_eV_per_atom": -0.433, "energy_above_hull_meV_per_atom": 92, "cohesive_energy_eV_per_atom": 3.33, "band_gap_eV": 0.0, "states_at_fermi_level_per_eV_per_atom": 0.53, "unenhanced_sommerfeld_coefficient_mJ_per_K2_per_mol_of_atoms": 1.25, "density_g_per_cm3": 9.56, "volume_Å3_per_atom": 18.52, "magnetic_order": "none", "formation_energy_with_spin_orbit_eV_per_atom": -0.417, "band_gap_with_spin_orbit_eV": 0.0, "states_at_fermi_level_with_spin_orbit_per_eV_per_atom": 0.54, "dimensions_of_bonding": 3, "is_polar": false, "nearest_neighbours_Å": {"Cu–Zn": 2.42, "Pt–Zn": 2.57, "Ba–Zn": 3.34}, "neighbours": {"Ba": "6 Zn at 3.34 Å", "Pt": "7 Zn (3 at 2.57, 3 at 2.60 and 1 at 2.63 Å)", "Cu": "8 Zn (2 at 2.42 and 6 at 2.64 Å)", "Zn1": "4 Pt (3 at 2.60 and 1 at 2.63 Å), 3 Cu at 2.64 Å and 3 Zn at 2.89 Å", "Zn2": "1 Cu at 2.42 Å, 3 Pt at 2.57 Å, 3 Zn at 2.89 Å and 3 Ba at 3.34 Å"}, "shortest_distances_of_other_pairs_Å": {"Pt–Cu": 3.01, "Ba–Pt": 3.85}, "lowest_mixture_of_other_formulas": [{"formula": "BaPt2Zn3", "space_group": "Cmcm", "share_of_atoms": 0.667, "formation_energy_eV_per_atom": -0.664, "structure_is_from": "Alexandria"}, {"formula": "Cu3Zn", "space_group": "Pm-3m", "share_of_atoms": 0.167, "formation_energy_eV_per_atom": -0.076, "structure_is_by_analogy": true}, {"formula": "BaPt2Zn9", "space_group": "I4_1/amd", "share_of_atoms": 0.167, "formation_energy_eV_per_atom": -0.422, "structure_is_from": "Alexandria"}], "energy_above_that_mixture_meV_per_atom": 92}, "notes_on_the_results": {"notes": ["Weak moments appear on a coarse mesh of k-points, but the finest leaves only a net 0.19 μB in its cell of 8 atoms, which counts as a trace."]}, "run_times": {"relaxation_and_ground_state": ["The learned potential PET-MAD, first guess at the structure, which DFT may not use (8 atoms): 10 s on 4 vCPUs (AMD EPYC).", "Our DFT code, r²SCAN single point, 5 runs (8 atoms): from 7 s to 18 s (both of those: 256 k-points, spin-polarised, light settings) on 4 vCPUs, summing to 56 s.", "Our DFT code, r²SCAN single point, 2 runs (8 atoms, 722 k-points, spin-polarised): 12 to 32 s each on 16 vCPUs.", "Our DFT code, r²SCAN relaxation (8 atoms, 338 k-points, spin-polarised, 6 steps): 25 s on 16 vCPUs (Intel Xeon).", "Our DFT code, r²SCAN single point with band energies (8 atoms, 392 k-points, bands at 156 k-points): 11 s on 16 vCPUs (Intel Xeon).", "Our DFT code, r²SCAN single point with density of states (8 atoms, 196 k-points, 1,568-point k-mesh for the density of states): 21 s on 4 vCPUs (Intel Xeon).", "Our DFT code, r²SCAN+SOC single point with density of states (8 atoms, 196 k-points, 1,568-point k-mesh for the density of states): 19 s on 16 vCPUs (AMD EPYC).", "Together these used 32 vCPU-minutes."]}}